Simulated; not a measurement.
{"formula": "Nd3Pt7Sb4", "space_group": "C2/m", "property": "optical response and colour of a metal", "method": {"name": "r²SCAN", "program": "our DFT code", "known_error": "In our tests on 21 metals, its reflectance near 633 nm missed the measured one by 4 percentage points in the median, but by 19 to 28 in copper, TiN and AuAl₂, and in an earlier test by 38 in VN."}, "notes": ["The spectrum is that of independent particles, without local fields or spin–orbit coupling. The free electrons' damping isn't calculated, but taken as 0.1 eV. The transitions between bands are smeared by 0.1 eV, and their lifetimes, which would smooth peaks and dips, are left out.", "A reflectance is a flat surface's at normal incidence, and the colour is that of its mirror reflection in daylight. They and ε are means over polarisations. The film is free-standing and has that mean ε, and the sunlight is AM1.5G. The sphere is far smaller than the wavelength, and a value for a range is a mean over photon energy.", "The 4f electrons of Nd are held in the core, so every transition from or to them is missing.", "The lowest plasmon is taken as the first energy at which ε₁ rises through zero with an ε₂ under 2, or under 5 if that zero is sharp. The strongest peak of energy loss can lie far higher. Over 8 eV ε₁ often grazes zero, so the plasmon can be many eV wide, and another zero could have counted. Its energy hasn't been tested against measurement.", "The remaining notes are on the crystal's structure and ground state.", "Nd is calculated as trivalent, with its 4f electrons held in the core, so their moment and levels are left out. Its PAW file is pslibrary's, regenerated with an added f projector that was set by agreement with VASP.", "The ground state's values with spin–orbit coupling are our DFT code's without it, plus the changes that VASP finds in r²SCAN, since our DFT code can't add it with our PAW files that hold 4f electrons in the core."], "structure": {"cell": {"a": 16.662, "b": 4.308, "c": 10.453, "beta": 128.74}, "sites": [["Nd", "2a", 0, 0, 0], ["Nd", "4i", 0.3285, 0, 0.3162], ["Pt", "2c", 0, 0, 0.5], ["Pt", "4i", 0.1233, 0, 0.8466], ["Pt", "4i", 0.3288, 0, 0.7264], ["Pt", "4i", 0.4848, 0, 0.6798], ["Sb", "4i", 0.1379, 0, 0.4075], ["Sb", "4i", 0.3278, 0, 0.9736]], "relaxed_in": "r²SCAN", "starting_structure": "a measured one from the Crystallography Open Database"}, "values": {"unscreened_plasma_energy_of_free_electrons_eV": 3.17, "least_unscreened_plasma_energy_over_polarisations_eV": 2.32, "polarisation_of_plasmon_and_onset": "in the direction in which the crystal conducts best", "lowest_plasmon_eV": 13.52, "interband_onset_eV": null, "reflectance_percent": {"450 nm": 50, "550 nm": 49, "633 nm": 50, "650 nm": 50}, "permittivity_at_633_nm": {"ε1": 5.5, "ε2": 20}, "interband_ε2": {"0.5 eV": 44, "0.75 eV": 34, "1 eV": 23, "1.25 eV": 20, "1.5 eV": 21, "2 eV": 19, "3 eV": 17, "5 eV": 9.3}, "colour_CIELAB": {"L*": 75, "a*": 1, "b*": -1, "C*": 2}, "sunlight_absorbed_by_an_opaque_piece_percent": 47, "daylight_through_a_10_nm_film_percent": 24, "width_of_hyperbolic_range_eV": 0.0, "absorption_of_a_small_sphere_in_water_um2_per_um3": {"400 to 700 nm": 13, "700 to 1350 nm": 5.8}, "mean_interband_ε2_from_800_to_2500_nm": 27}, "ground_state": {"method": "r²SCAN", "program": "our DFT code", "energy_above_hull_meV_per_atom": 19, "magnetic_order_without_4f_moments": "none"}, "notes_on_the_results": {"notes": ["The free electrons' plasma energy is 3.17 eV (3.9 along b, 3.0 at 19° from c and 2.3 at 19° from a). The plasmon is given for light polarised in the direction in which the crystal conducts best. That polarisation's ε₁ first rises through zero at 1.15 eV, but with an ε₂ of 22 that is too damped to count as a plasmon. The lowest zero that is sharp, or has little loss, is the plasmon at 13.52 eV.", "For light polarised in the direction in which the crystal conducts best, the ε₂ of the transitions between bands is already over 1 at 0.3 eV, the lowest energy that is looked at, so no onset is given. A clear window, in which it stays under 1 just above the plasmon, is looked for only where the plasmon lies under 5 eV.", "At 633 nm, depending on the polarisation, the reflectance runs from 45 to 52%, a contrast of 8 points by the unrounded values.", "The absorption of a small sphere of it in water has no strong, clear peak between 0.5 and 5 eV, but rises to 47 μm² per μm³ by 5 eV. The sphere's plasmon needs ε₁ near −3.5 and a small ε₂.", "From 3.69 eV to 5.68 eV, ε₁ is negative for one polarisation and positive for another, and that is the widest of several such stretches. But to count as hyperbolic it has to be larger in size than ε₂ in both, and no such range is 0.05 eV wide. Within that stretch it comes nearest at 5.16 eV, where ε is −0.73 + 8.1i nearly perpendicular to the ab plane and 0.86 + 9.7i along b."]}, "run_times": {"this_property": ["Our DFT code, r²SCAN single point with independent-particle optics (14 atoms, 240 k-points, 245 bands, k·p interpolation between the k-points): 2.0 min on 16 vCPUs (AMD EPYC)."]}}